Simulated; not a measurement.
{"formula": "Be2C", "space_group": "Fm-3m", "property": "relaxed structure and ground state", "method": {"name": "PBE0", "program": "dft", "in_general": "The crystal is relaxed with density functional theory in a plane-wave PAW code, using PBE0, a hybrid functional with a quarter of exact exchange, with spin. DFT starts from a learned potential's guess (PET-MAD or PET-OMat) where that lies near the starting structure, and from the starting structure too where the guess goes far. A few collinear magnetic orders are tried wherever a moment survives, and the relaxation keeps the starting symmetry unless such an order lowers it. All this is at 0 K, for perfectly ordered crystals, without zero-point energy, spin–orbit coupling, a Hubbard U or long-range dispersion forces. Here r²SCAN relaxes each crystal first and searches its magnetic orders. PBE0 then relaxes it again on a coarser k-mesh, and its energy is corrected to the usual mesh by the change that r²SCAN shows between the two. In HSE06, where we tested it, that leaves an error of about 2 meV per atom in an insulator, and up to 20 in a metal. Where both functionals give a crystal no moments and a gap of over 0.15 eV, and r²SCAN shows that the coarser mesh displaces its structure, that is corrected in the same way."}, "structure": {"cell": {"a": 4.306}, "sites": [["Be", "8c", 0.25, 0.25, 0.25], ["C", "4a", 0, 0, 0]], "relaxed_in": "PBE0", "starting_structure": "a measured one from the Crystallography Open Database", "before_relaxation": {"space_group": "Fm-3m", "cell": {"a": 4.33}, "sites": [["Be", "8c", 0.25, 0.25, 0.25], ["C", "4a", 0, 0, 0]]}}, "values": {"volume_Å3_per_atom": 6.65, "density_g_per_cm3": 2.5, "formation_energy_eV_per_atom": -0.292, "band_gap_eV": 2.61, "least_direct_gap_eV": 5.85, "magnetic_order": "none"}, "measured": ["Measured at an unlisted temperature: a = 4.330 Å (Wyckoff, Crystal Structures, volume 1, 1963; COD 9009053). The relaxed volume is 1.6% smaller."], "notes_on_the_results": {"notes": ["Relaxed Be₂C: space group Fm-3m, 3 atoms in the primitive cell, 6.65 Å³ per atom, 2.50 g/cm³", "Neighbours: Be has 4 C at 1.86 Å [BeC₄ tetrahedron]. C has 8 Be at 1.86 Å [CBe₈ cube]. The shortest Be–Be distance is 2.15 Å.", "Formation energy: −0.292 eV per atom, from hcp Be (space group P6_3/mmc) and graphite (space group P6_3/mmc).", "Magnetism: no moments.", "r²SCAN had relaxed the crystal to 6.72 Å³ per atom.", "Band gap (PBE0): 2.61 eV, indirect, from Γ to X. The least direct gap is 5.85 eV, at Γ. On this structure r²SCAN's gap is 1.54 eV, and its least direct gap is 4.67 eV."]}, "run_times": {"this_calculation": ["r²SCAN single point, 4 runs (3 atoms): from 1 s (432 k-points, spin-polarised) to 1 s (6×6×6 k-mesh) on 4 vCPUs (AMD EPYC), summing to 4 s.", "r²SCAN relaxation (3 atoms, 432 k-points, 4 steps): 2 s on 4 vCPUs (AMD EPYC).", "PBE0 relaxation (3 atoms, 6×6×6 k-mesh, 4 steps): 6 s on 16 vCPUs (Intel Xeon).", "r²SCAN single point with band energies, 4 runs (3 atoms, 432 k-points): from 1 s (bands at 108 k-points) to 1 s (bands at 11 k-points) on 4 vCPUs, summing to 4 s.", "PBE0 single point with band energies (3 atoms, 432 k-points, bands at 1 k-point): 3 s on 16 vCPUs (AMD EPYC).", "Together these used 3.1 vCPU-minutes."]}}